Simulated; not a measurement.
{"formula": "RbPuRuO6", "space_group": "Imma", "property": "effective masses", "method": {"name": "r²SCAN without spin–orbit coupling or phonons, as the bare bands' conductivity masses, averaged over each edge's carriers at 300 K", "program": "The DFT code and BoltzTraP2 26.3.1", "known_error": "Our tests don't cover masses that fail their checks, or that are from a gap under 0.1 eV."}, "notes": ["Carrier masses, by BoltzTraP2 on the DFT code's bands in r²SCAN without spin–orbit coupling, whose gap is 0.07 eV. They are averaged over the carriers in all of a band edge's valleys at 300 K, with one relaxation time, and over magnetic domains. Below, k is in the reciprocal axes of the conventional cell. The figures in these notes are only a guide, and aren't given as values.", "In reality an actinide's 5f bands are much changed by spin–orbit coupling and by correlation, which are left out, so the figures for any edge that is made of them are only a rough guide.", "The remaining notes are on the crystal's structure and ground state.", "A partly filled 5f shell has several states in r²SCAN, and a calculation can end in one that is up to 0.1 eV per atom above the lowest, with another gap and another ranking of the magnetic orders.", "r²SCAN puts the filled 5f levels of plutonium too high and the empty ones too low, so the real gap may be much wider than r²SCAN's, as it was by 1.5 to 2 eV in our tests of three dioxides.", "The magnetic orders were compared without spin–orbit coupling, which is strong on Ru, and can change which is lowest.", "r²SCAN can choose the wrong magnetic order, or give one to a crystal that really has none."], "caution": "Some of these results are doubtful; see the notes after them.", "structure": {"cell": {"a": 7.194, "b": 7.687, "c": 10.463}, "sites": [["Rb", "4e", 0, 0.25, 0.608], ["Pu", "4a", 0, 0, 0], ["Ru", "4c", 0.25, 0.25, 0.25], ["O", "4e", 0, 0.25, 0.2976], ["O", "4e", 0, 0.25, 0.9197], ["O", "16j", 0.2053, 0.069, 0.1237]], "relaxed_in": "r²SCAN", "starting_structure": "a calculated one from the Alexandria database"}, "values": {"electron_mass_mₑ": null, "hole_mass_mₑ": null}, "ground_state": {"method": "r²SCAN", "program": "dft", "energy_above_hull_meV_per_atom": 63, "magnetic_order": "ferrimagnetic"}, "notes_on_the_results": {"notes": ["Electrons, whose edge lies at a point near k = (0.45, 0.53, 0.4): 0.52 mₑ along b, 26.3 along a and 36.6 along c, with a harmonic mean of 1.52. Their density-of-states mass, that of one band with both spins which would hold as many carriers as all their valleys do, is 4.32 mₑ. At the edge's own wavevector, the next band of its spin lies 0.42 eV higher. Among the states within 0.1 eV of the edge, that vertical distance falls to about 0.17 eV. The other spin's edge lies about 0.23 eV higher.", "Holes, whose edge lies at the zone-boundary point k = (0.5, 0, 0.5): 1.88 mₑ along c, 2.62 along b and 4.27 along a, with a harmonic mean of 2.61. Their density-of-states mass, that of one band with both spins which would hold as many carriers as all their valleys do, is 2.09 mₑ. At the edge's own wavevector, the next band of its spin lies 0.51 eV lower. Among the states within 0.1 eV of the edge, that vertical distance falls to about 0.28 eV. The other spin's edge lies about 0.45 eV lower.", "With a gap under 0.1 eV the masses are unsure, since a slight error in the levels could close it, or change a light mass greatly.", "The remaining notes are on the crystal's structure and ground state.", "The ground state's moments on plutonium are the spins alone, without the orbital moments that spin–orbit coupling brings. The real moments on plutonium, and their order, may be quite different, or they may vanish.", "In its magnetic order, a distortion shifts atoms by up to 0.03 Å, which is averaged out in the structure that is given."]}, "run_times": {"this_property": ["r²SCAN single point with band energies, 7 runs (18 atoms, 7×7×7 k-mesh, spin-polarised): from 88 s (bands at 57 k-points) to 6.6 min (bands at 320 k-points) on 16 vCPUs, summing to 36 min.", "BoltzTraP2, band interpolation and Boltzmann transport (18 atoms, 9 bands, 711 irreducible k-points): 29 s on 4 vCPUs (Intel Xeon).", "Together these used 9.6 vCPU-hours."]}}